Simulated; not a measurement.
{"formula": "Ti3PdIn2", "space_group": "P4/mmm", "property": "a calculation that gave no result", "of": {"calculation": "magnetocrystalline anisotropy", "settings": {"functional": "r2SCAN", "self-consistent": false}}, "method": {"name": "magnetocrystalline anisotropy, for the crystal as relaxed in r²SCAN", "program": "dft"}, "notes": ["The remaining notes are on the crystal's structure and ground state.", "r²SCAN can give a metal moments that are too large, or that the real one lacks, and can choose the wrong order."], "structure": {"cell": {"a": 2.945, "c": 12.474}, "sites": [["Ti", "1a", 0, 0, 0], ["Ti", "2g", 0, 0, 0.3539], ["Pd", "1d", 0.5, 0.5, 0.5], ["In", "2h", 0.5, 0.5, 0.1764]], "relaxed_in": "r²SCAN", "starting_structure": "a calculated one from the Alexandria database"}, "ground_state": {"method": "r²SCAN", "program": "dft", "energy_above_hull_meV_per_atom": 19, "magnetic_order": "antiferromagnetic"}, "notes_on_the_results": {"notes": ["The anisotropy is not settled, since the spins' response to spin–orbit coupling could not be solved."]}, "run_times": {"this_calculation": ["r²SCAN single point with force-theorem magnetic anisotropy, stopped by an error (12 atoms, 162 k-points, spin-polarised): 97 s on 16 vCPUs (AMD EPYC)."]}}